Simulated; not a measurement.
{"formula": "TaIr4Al3", "space_group": "P4/mmm", "property": "optical response and colour of a metal", "method": {"name": "r²SCAN", "program": "dft", "known_error": "In our tests on 21 metals, its reflectance near 633 nm missed the measured one by 4 percentage points in the median, but by 19 to 28 in copper, TiN and AuAl₂, and in an earlier test by 38 in VN."}, "notes": ["The spectrum is that of independent particles, without local fields or spin–orbit coupling. The free electrons' damping isn't calculated, but taken as 0.1 eV. The transitions between bands are smeared by 0.1 eV, and their lifetimes, which would smooth peaks and dips, are left out.", "A reflectance is a flat surface's at normal incidence, and the colour is that of its mirror reflection in daylight. They and ε are means over polarisations. The film is free-standing and has that mean ε, and the sunlight is AM1.5G. The sphere is far smaller than the wavelength, and a value for a range is a mean over photon energy.", "The lowest plasmon is taken as the first energy at which ε₁ rises through zero with an ε₂ under 2, or under 5 if that zero is sharp."], "structure": {"cell": {"a": 2.928, "c": 13.053}, "sites": [["Ta", "1a", 0, 0, 0], ["Ir", "2h", 0.5, 0.5, 0.1466], ["Ir", "2h", 0.5, 0.5, 0.3836], ["Al", "1b", 0, 0, 0.5], ["Al", "2g", 0, 0, 0.2629]], "relaxed_in": "r²SCAN", "starting_structure": "a guess, made by putting other elements into another crystal's structure, and relaxing or resizing it with learned potentials"}, "values": {"unscreened_plasma_energy_of_free_electrons_eV": 5.74, "polarisation_of_plasmon_and_onset": "none, as they are those of the mean ε", "lowest_plasmon_eV": null, "interband_onset_eV": null, "reflectance_percent": {"450 nm": 41, "550 nm": 52, "633 nm": 50, "650 nm": 50}, "permittivity_at_633_nm": {"ε1": 5.9, "ε2": 20}, "interband_ε2": {"0.5 eV": 28, "0.75 eV": 14, "1 eV": 6.9, "1.25 eV": 7.8, "1.5 eV": 12, "2 eV": 20, "3 eV": 13, "5 eV": 11}, "colour_CIELAB": {"L*": 76, "a*": -4, "b*": 9, "C*": 10}, "sunlight_absorbed_by_an_opaque_piece_percent": 47, "daylight_through_a_10_nm_film_percent": 25, "width_of_hyperbolic_range_eV": 0.0, "absorption_of_a_small_sphere_in_water_um2_per_um3": {"400 to 700 nm": 13, "700 to 1350 nm": 8.1}, "mean_interband_ε2_from_800_to_2500_nm": 12}, "ground_state": {"method": "r²SCAN", "program": "dft", "energy_above_hull_meV_per_atom": 0, "magnetic_order": "none"}, "notes_on_the_results": {"notes": ["The mean ε₁ first rises through zero at 1.26 eV, but with an ε₂ of 9.5 that is too damped to count as a plasmon. The mean ε has no plasmon up to 24 eV.", "Up to 8 eV, the mean ε₂ of the transitions between bands has a local peak of 20 at 2.0 eV. It is already over 1 at 0.3 eV, the lowest energy that is looked at, so no onset is given.", "At 633 nm, by axis, ε is 9.1 + 17i across c and −0.56 + 27i along c. Depending on the polarisation, it reflects 46% across c and 59% along c, a contrast of 13 points.", "Between 0.5 and 5 eV, a small sphere of it in water absorbs with its most prominent peak at 1.20 eV, where its cross-section for each volume is 14 μm² per μm³ and ε is −3.1 + 8.9i. By 5 eV that cross-section has risen further, to 43. The sphere's plasmon needs ε₁ near −3.5 and a small ε₂.", "From 1.94 eV to 2.71 eV, ε₁ is negative for one polarisation and positive for another, and that is the widest of several such stretches. But to count as hyperbolic it has to be larger in size than ε₂ in both, and no such range is 0.05 eV wide. Within that stretch it comes nearest at 2.46 eV, where ε is 4.5 + 15i across c and −4.1 + 13i along c."]}, "run_times": {"this_property": ["r²SCAN single point with independent-particle optics (8 atoms, 512 k-points, 128-point k-mesh for the optics, 107 bands, k·p interpolation between the k-points): 71 s on 4 vCPUs (AMD EPYC)."]}}